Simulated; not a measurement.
{"formula": "KCoF3", "space_group": "Pm-3m", "property": "the optical frequencies, with the atoms that move in each", "method": {"name": "lattice dynamics at Γ, starting from the crystal as relaxed in PBE", "program": "our DFT code", "run_in": "PBE", "as_run": ["Our DFT code calculated the vibrations at Γ by perturbation theory in PBE, for the relaxed crystal, in its magnetic order and averaged over that order's domains."], "in_general": "The harmonic frequencies at the zone centre of the primitive cell are calculated in the ground state's own method and magnetic order, for a metal or an insulator. They leave out the longitudinal shift, anharmonicity and the rest of the zone, so they can't show that a crystal is stable. Against 15 or more crystals' measurements, r²SCAN's and HSE06's highest frequency was typically 2 or 3% off, more if soft. Our DFT code gives the force constants, or VASP the forces on displaced atoms, from which our own scripts take them. The scripts impose the crystal's symmetry and the acoustic sum rule, and find the modes."}, "notes": ["Our DFT code calculated the vibrations at Γ by perturbation theory in PBE, for the relaxed crystal, in its magnetic order and averaged over that order's domains."], "values": {"lowest_optical_vibration_at_Γ_in_cm⁻¹": 117, "highest_vibration_at_Γ_without_the_longitudinal_shift_in_cm⁻¹": 378}, "structure": {"cell": {"a": 4.115}, "sites": [["K", "1a", 0, 0, 0], ["Co", "1b", 0.5, 0.5, 0.5], ["F", "3c", 0, 0.5, 0.5]], "relaxed_in": "PBE", "starting_structure": "a measured one from the Crystallography Open Database"}, "notes_on_the_results": {"notes": ["Optical vibrations at Γ in cm⁻¹, each with the element that has the largest share of its kinetic energy: 117 (×3, 75% K), 160 (×3, 100% F), 207 (×3, 62% F), 378 (×3, 87% F). In a polar crystal these are the transverse frequencies.", "Each element's frequency in cm⁻¹, if one of its atoms moved in every primitive cell, all in step, with the other atoms held, as a root mean square over sites and directions: K 101, Co 190 and F 244. The root mean square of all the frequencies at Γ, with the three acoustic ones as zero, is 212 cm⁻¹."]}, "run_times": {"this_calculation": ["Our DFT code, PBE DFPT Γ-point phonons with their ground state (10 atoms, 7×7×7 k-mesh, spin-polarised): 2.1 min on 16 vCPUs (AMD EPYC)."]}}